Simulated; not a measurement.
{"formula": "MoCr2MnAl2", "space_group": "P4mm", "property": "electric field gradients and quadrupole couplings", "method": {"name": "r²SCAN", "program": "dft", "known_error": "In our tests on 74 crystals, none a known magnet or with a U, 83 quadrupole couplings lay typically 10% from the measured ones, but small ones can be far off, and in four salts with nearly degenerate d orbitals Fe's Mössbauer splittings were mostly 1.6 to 3 times too large."}, "notes": ["The gradients are for atoms at rest. Vzz is the tensor's principal value of largest size. A coupling is the size of eQVzz/h, for the isotope's tabulated quadrupole moment Q (Stone, IAEA, INDC(NDS)-0833, 2021). A site's number counts its element's sites in the structure's order.", "The gradients are those of the magnetic state, whose order, uneven filling of the orbitals or slight distortion can give a site a gradient or an asymmetry that the structure's symmetry forbids. Where it makes a site's atoms differ, the largest is given. An NQR line leaves out the hyperfine field of that order, which would split it.", "The remaining notes are on the crystal's structure and ground state.", "r²SCAN puts the magnetic metals Cr, Fe and Co too low in energy beside many of their compounds, so one that has been made can seem unstable, most of all where that element is among its competing phases.", "r²SCAN can give a metal moments that are too large, or that the real one lacks, and can choose the wrong order.", "r²SCAN's large moments on Cr made several metals' volumes over 5% too large in our tests."], "values": {"sites": {"Mo": {"Vzz_1e21_V_per_m2": 1.5, "asymmetry": 0.0, "isotope": "95Mo", "quadrupole_coupling_size_MHz": 0.799, "highest_NQR_line_MHz": 0.24}, "Cr1": {"Vzz_1e21_V_per_m2": -2.47, "asymmetry": 0.0, "isotope": "53Cr", "quadrupole_coupling_size_MHz": 8.97, "highest_NQR_line_MHz": 4.49}, "Cr2": {"Vzz_1e21_V_per_m2": -1.52, "asymmetry": 0.0, "isotope": "53Cr", "quadrupole_coupling_size_MHz": 5.53, "highest_NQR_line_MHz": 2.76}, "Mn": {"Vzz_1e21_V_per_m2": -0.76, "asymmetry": 0.0, "isotope": "55Mn", "quadrupole_coupling_size_MHz": 6.03, "highest_NQR_line_MHz": 1.81}, "Al1": {"Vzz_1e21_V_per_m2": -1.02, "asymmetry": 0.0, "Vzz_axis": "along c (along its bonds to Cr and Mo)", "isotope": "27Al", "quadrupole_coupling_size_MHz": 3.63, "highest_NQR_line_MHz": 1.09}, "Al2": {"Vzz_1e21_V_per_m2": -0.59, "asymmetry": 0.0, "Vzz_axis": "along c (along its bonds to Cr and Mn)", "isotope": "27Al", "quadrupole_coupling_size_MHz": 2.08, "highest_NQR_line_MHz": 0.623}}}, "structure": {"cell": {"a": 3.082, "c": 8.826}, "sites": [["Mo", "1a", 0, 0, 0], ["Cr", "1a", 0, 0, 0.3576], ["Cr", "1b", 0.5, 0.5, 0.5041], ["Mn", "1b", 0.5, 0.5, 0.8421], ["Al", "1a", 0, 0, 0.6786], ["Al", "1b", 0.5, 0.5, 0.1768]], "relaxed_in": "r²SCAN", "starting_structure": "a calculated one, made by putting other elements into a structure from the Materials Project or the Crystallography Open Database and relaxing it with the learned potential PET-OMat"}, "ground_state": {"method": "r²SCAN", "program": "dft", "energy_above_hull_meV_per_atom": 104, "magnetic_order": "ferrimagnetic"}, "notes_on_the_results": {"notes": ["By Löwdin's projections, Al1's p orbital along the axis of Vzz holds 0.91 electrons, and the two across it 0.82 each on average; Al2's p orbital along the axis of Vzz holds 0.87 electrons, and the two across it 0.77 each on average. These counts move charge from anions to cations, so they compare only between sites with like neighbours, and to about 0.03 electron. In our tests an imbalance of under 0.2 electron followed the gradient poorly.", "At Mo, Cr1, Cr2 and Mn, a coarser mesh of k-points may change the gradient by up to a quarter, or by 0.04 × 10²¹ V/m² where it is small."]}, "run_times": {"this_property": ["r²SCAN single point with electric field gradients, 2 runs (6 atoms, spin-polarised): 42 s (2,250 k-points) and 79 s (4,732 k-points) on 16 vCPUs (AMD EPYC).", "r²SCAN single point (6 atoms, 1,014 k-points, spin-polarised): 71 s on 4 vCPUs (AMD EPYC).", "Together these used 37 vCPU-minutes."]}}